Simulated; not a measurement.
{"formula": "C12H16Cl3Cu3N4", "space_group": "P-1", "property": "electric field gradients and quadrupole couplings", "method": {"name": "r²SCAN+rVV10", "program": "dft", "known_error": "In our tests on 74 crystals, 83 quadrupole couplings of various elements lay typically 10% from the measured ones, and within 25% four times in five, though small ones can be far off."}, "notes": ["The gradients are for atoms at rest. Vzz is the tensor's principal value of largest size. A coupling is the size of eQVzz/h, for the isotope's tabulated quadrupole moment Q (Stone, IAEA, INDC(NDS)-0833, 2021). A site's number counts its element's sites in the structure's order.", "Our tests had no ²H, and no ¹⁴N in a molecule. Where water or a CH₃, NH₃ or NH₄ group turns, a measured coupling is an average, and can be far smaller.", "The remaining notes are on the crystal's structure and ground state.", "r²SCAN binds monovalent Cu in halides too weakly against divalent Cu and the metal, by 0.3 to 0.5 eV for each Cu atom in our tests against measurement. So it makes the real CuCl, CuBr and CuI unstable, and halides with less Cu too stable.", "r²SCAN+rVV10 puts Cu's and Ag's filled d levels too high, so such a compound's gap is typically 0.6 to 1.1 eV too narrow, and can close."], "caution": "Some of these results are doubtful; see the notes after them.", "structure": {"cell": {"a": 6.995, "b": 9.04, "c": 12.876, "alpha": 83.22, "beta": 85.95, "gamma": 82.18}, "sites": [["N", "2i", 0.0407, 0.2327, 0.014], ["N", "2i", 0.1247, 0.8652, 0.152], ["N", "2i", 0.3711, 0.2371, 0.4469], ["N", "2i", 0.4039, 0.8463, 0.3802], ["H", "2i", 0.0773, 0.6847, 0.5222], ["H", "2i", 0.0928, 0.733, 0.3837], ["H", "2i", 0.1424, 0.0098, 0.8209], ["H", "2i", 0.1621, 0.5568, 0.898], ["H", "2i", 0.1843, 0.0928, 0.5225], ["H", "2i", 0.2051, 0.5578, 0.4399], ["H", "2i", 0.2872, 0.0904, 0.9733], ["H", "2i", 0.3188, 0.5073, 1.0031], ["H", "2i", 0.2859, 0.6496, 0.6833], ["H", "2i", 0.3724, 0.6463, 0.9006], ["H", "2i", 0.3493, 0.4998, 0.6073], ["H", "2i", 0.3851, 0.0186, 0.6763], ["H", "2i", 0.4456, 0.5985, 0.1482], ["H", "2i", 0.4833, 0.7834, 0.1675], ["H", "2i", 0.476, 0.2796, 0.9591], ["H", "2i", 0.4744, 0.4453, 0.3162], ["Cu", "2i", 0.1583, 0.2803, 0.1356], ["Cu", "2i", 0.2123, 0.2719, 0.329], ["Cu", "2i", 0.2386, 0.9346, 0.2687], ["C", "2i", 0.0608, 0.0883, 0.8699], ["C", "2i", 0.141, 0.1341, 0.953], ["C", "2i", 0.1427, 0.7162, 0.0091], ["C", "2i", 0.171, 0.6771, 0.4509], ["C", "2i", 0.2275, 0.7691, 0.091], ["C", "2i", 0.2546, 0.6, 0.9488], ["C", "2i", 0.3168, 0.1403, 0.528], ["C", "2i", 0.3508, 0.7453, 0.4591], ["C", "2i", 0.4036, 0.5951, 0.635], ["C", "2i", 0.4324, 0.7155, 0.1131], ["C", "2i", 0.4273, 0.0996, 0.613], ["C", "2i", 0.4637, 0.7036, 0.5465], ["Cl", "2i", 0.0135, 0.8984, 0.6642], ["Cl", "2i", 0.0955, 0.479, 0.2286], ["Cl", "2i", 0.4385, 0.1226, 0.1675]], "relaxed_in": "r²SCAN+rVV10", "starting_structure": "a measured one from the Crystallography Open Database"}, "values": {"sites": {"N1": {"Vzz_1e21_V_per_m2": -6.39, "asymmetry": 0.27, "isotope": "14N", "quadrupole_coupling_size_MHz": 3.16, "highest_NQR_line_MHz": 2.58}, "N2": {"Vzz_1e21_V_per_m2": -6.71, "asymmetry": 0.31, "isotope": "14N", "quadrupole_coupling_size_MHz": 3.32, "highest_NQR_line_MHz": 2.75}, "N3": {"Vzz_1e21_V_per_m2": -6.3, "asymmetry": 0.24, "isotope": "14N", "quadrupole_coupling_size_MHz": 3.11, "highest_NQR_line_MHz": 2.52}, "N4": {"Vzz_1e21_V_per_m2": -6.55, "asymmetry": 0.28, "isotope": "14N", "quadrupole_coupling_size_MHz": 3.24, "highest_NQR_line_MHz": 2.66}, "H1": {"Vzz_1e21_V_per_m2": 2.73, "asymmetry": 0.04, "isotope": "2H", "quadrupole_coupling_size_MHz": 0.188, "highest_NQR_line_MHz": 0.143}, "H2": {"Vzz_1e21_V_per_m2": 2.76, "asymmetry": 0.05, "isotope": "2H", "quadrupole_coupling_size_MHz": 0.191, "highest_NQR_line_MHz": 0.145}, "H3": {"Vzz_1e21_V_per_m2": 2.76, "asymmetry": 0.06, "isotope": "2H", "quadrupole_coupling_size_MHz": 0.19, "highest_NQR_line_MHz": 0.146}, "H4": {"Vzz_1e21_V_per_m2": 2.7, "asymmetry": 0.05, "isotope": "2H", "quadrupole_coupling_size_MHz": 0.187, "highest_NQR_line_MHz": 0.142}, "H5": {"Vzz_1e21_V_per_m2": 2.73, "asymmetry": 0.07, "isotope": "2H", "quadrupole_coupling_size_MHz": 0.188, "highest_NQR_line_MHz": 0.145}, "H6": {"Vzz_1e21_V_per_m2": 2.74, "asymmetry": 0.04, "isotope": "2H", "quadrupole_coupling_size_MHz": 0.189, "highest_NQR_line_MHz": 0.144}, "H7": {"Vzz_1e21_V_per_m2": 2.77, "asymmetry": 0.07, "isotope": "2H", "quadrupole_coupling_size_MHz": 0.192, "highest_NQR_line_MHz": 0.147}, "H8": {"Vzz_1e21_V_per_m2": 2.76, "asymmetry": 0.04, "isotope": "2H", "quadrupole_coupling_size_MHz": 0.191, "highest_NQR_line_MHz": 0.145}, "H9": {"Vzz_1e21_V_per_m2": 2.69, "asymmetry": 0.03, "isotope": "2H", "quadrupole_coupling_size_MHz": 0.186, "highest_NQR_line_MHz": 0.141}, "H10": {"Vzz_1e21_V_per_m2": 2.67, "asymmetry": 0.03, "isotope": "2H", "quadrupole_coupling_size_MHz": 0.185, "highest_NQR_line_MHz": 0.14}, "H11": {"Vzz_1e21_V_per_m2": 2.8, "asymmetry": 0.04, "isotope": "2H", "quadrupole_coupling_size_MHz": 0.193, "highest_NQR_line_MHz": 0.147}, "H12": {"Vzz_1e21_V_per_m2": 2.76, "asymmetry": 0.07, "isotope": "2H", "quadrupole_coupling_size_MHz": 0.191, "highest_NQR_line_MHz": 0.146}, "H13": {"Vzz_1e21_V_per_m2": 2.76, "asymmetry": 0.02, "isotope": "2H", "quadrupole_coupling_size_MHz": 0.191, "highest_NQR_line_MHz": 0.144}, "H14": {"Vzz_1e21_V_per_m2": 2.77, "asymmetry": 0.05, "isotope": "2H", "quadrupole_coupling_size_MHz": 0.191, "highest_NQR_line_MHz": 0.146}, "H15": {"Vzz_1e21_V_per_m2": 2.76, "asymmetry": 0.03, "isotope": "2H", "quadrupole_coupling_size_MHz": 0.19, "highest_NQR_line_MHz": 0.144}, "H16": {"Vzz_1e21_V_per_m2": 2.72, "asymmetry": 0.05, "isotope": "2H", "quadrupole_coupling_size_MHz": 0.188, "highest_NQR_line_MHz": 0.143}, "Cu1": {"Vzz_1e21_V_per_m2": 13.0, "asymmetry": 0.2, "Vzz_axis": "at 88° to its shortest bond (to N)", "isotope": "63Cu", "quadrupole_coupling_size_MHz": 69.4, "highest_NQR_line_MHz": 34.9}, "Cu2": {"Vzz_1e21_V_per_m2": 10.7, "asymmetry": 0.34, "Vzz_axis": "at 85° to its shortest bond (to N)", "isotope": "63Cu", "quadrupole_coupling_size_MHz": 56.9, "highest_NQR_line_MHz": 29.0}, "Cu3": {"Vzz_1e21_V_per_m2": -6.21, "asymmetry": 0.71, "Vzz_axis": "at 15° to its shortest bond (to N)", "isotope": "63Cu", "quadrupole_coupling_size_MHz": 33.0, "highest_NQR_line_MHz": 17.9}, "C1": {"Vzz_1e21_V_per_m2": -2.75, "asymmetry": 0.95}, "C2": {"Vzz_1e21_V_per_m2": -2.69, "asymmetry": 0.93}, "C3": {"Vzz_1e21_V_per_m2": 2.76, "asymmetry": 0.79}, "C4": {"Vzz_1e21_V_per_m2": 1.02, "asymmetry": 0.51}, "C5": {"Vzz_1e21_V_per_m2": 2.72, "asymmetry": 0.74}, "C6": {"Vzz_1e21_V_per_m2": 1.02, "asymmetry": 0.76}, "C7": {"Vzz_1e21_V_per_m2": -2.84, "asymmetry": 0.92}, "C8": {"Vzz_1e21_V_per_m2": 2.5, "asymmetry": 0.86}, "C9": {"Vzz_1e21_V_per_m2": 1.08, "asymmetry": 0.43}, "C10": {"Vzz_1e21_V_per_m2": 0.96, "asymmetry": 0.47}, "C11": {"Vzz_1e21_V_per_m2": -2.8, "asymmetry": 0.89}, "C12": {"Vzz_1e21_V_per_m2": 2.57, "asymmetry": 0.84}, "Cl1": {"Vzz_1e21_V_per_m2": -6.72, "asymmetry": 0.3, "isotope": "35Cl", "quadrupole_coupling_size_MHz": 13.3, "highest_NQR_line_MHz": 6.73}, "Cl2": {"Vzz_1e21_V_per_m2": -9.15, "asymmetry": 0.93, "isotope": "35Cl", "quadrupole_coupling_size_MHz": 18.1, "highest_NQR_line_MHz": 10.3}, "Cl3": {"Vzz_1e21_V_per_m2": -6.32, "asymmetry": 0.81, "isotope": "35Cl", "quadrupole_coupling_size_MHz": 12.5, "highest_NQR_line_MHz": 6.9}}}, "ground_state": {"method": "r²SCAN+rVV10", "program": "dft", "energy_above_hull_meV_per_atom": 209, "magnetic_order": "none"}, "notes_on_the_results": {"notes": ["By Löwdin's projections, Cu1's d orbitals hold 9.79 electrons, and dxy + dx²−y² − (dxz + dyz)/2 − dz² is +0.01, with z along the axis of Vzz; Cu2's d orbitals hold 9.78 electrons, and dxy + dx²−y² − (dxz + dyz)/2 − dz² is 0.00, with z along the axis of Vzz; Cu3's d orbitals hold 9.71 electrons, and dxy + dx²−y² − (dxz + dyz)/2 − dz² is +0.13, with z along the axis of Vzz. These counts move charge from anions to cations, so they compare only between sites with like neighbours, and to about 0.03 electron. A positive imbalance makes Vzz more positive, but uneven p orbitals, which aren't counted, often outweigh it.", "Where the asymmetry is near 1, Vzz's sign and axis say little.", "The remaining notes are on the crystal's structure and ground state.", "Its volume ends 8% smaller than in the measured structure from which it began. The calculation leaves out thermal and zero-point expansion."]}, "run_times": {"this_property": ["r²SCAN+rVV10 single point with electric field gradients (76 atoms, 60 k-points): 64 s on 16 vCPUs (AMD EPYC).", "r²SCAN+rVV10 single point (76 atoms, 60 k-points): 87 s on 16 vCPUs (AMD EPYC).", "Together these used 40 vCPU-minutes."]}}